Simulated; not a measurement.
{"formula": "AgNbO(SeO3)2", "space_group": "Cmcm", "property": "vacancy", "of": {"defect": "Ag vacancy", "charge": 0}, "method": {"name": "r²SCAN+rVV10 supercell, relaxed in a fixed cell", "program": "dft", "known_error": "In 25 pure metals the vacancy's energy was 0.3 eV from the measured one on average and up to 1.1 eV off, and five vacancies other than O's in compounds with a gap were 0.2 to 1.1 eV too low; no alloy or metallic compound was checked, and of magnetic compounds only two oxides, whose O vacancies were 0.3 and 0.9 eV too high."}, "notes": ["It is in a supercell of 88 atoms that repeats every 10.6 Å.", "In the compound the chemical potential of Ag is at most its element's, and wherever it is lower, the vacancy costs less by as much.", "Only the neutral defect was calculated, though in a crystal with a gap a charged one may cost less.", "The remaining notes are on the crystal's structure and ground state.", "r²SCAN+rVV10 puts Cu's and Ag's filled d levels too high, so such a compound's gap is typically 0.8 to 1.5 eV too narrow, and can close."], "caution": "Some of these results are doubtful; see the notes after them.", "structure": {"cell": {"a": 10.691, "b": 7.748, "c": 7.288}, "sites": [["Ag", "4a", 0, 0, 0], ["Nb", "4b", 0, 0.5, 0], ["Se", "8g", 0.2127, 0.2351, 0.25], ["O", "4c", 0, 0.5829, 0.25], ["O", "8g", 0.1462, 0.0406, 0.25], ["O", "16h", 0.1318, 0.3287, 0.0665]], "relaxed_in": "r²SCAN+rVV10", "starting_structure": "a measured one from the Crystallography Open Database"}, "values": {"formation_energy_with_its_atom_put_in_its_element_eV": 1.11, "the_same_with_no_atom_moved_eV": 1.37, "element_as": "fcc Ag (space group Fm-3m)", "change_of_net_moment_muB": 0.9}, "ground_state": {"method": "r²SCAN+rVV10", "program": "dft", "energy_above_hull_meV_per_atom": 0, "magnetic_order": "none"}, "notes_on_the_results": {"notes": ["In the unrelaxed cell, electrons or holes crowd the bands, for which our own rough estimate has taken 0.18 eV off. Without such corrections, relaxing gains 0.43 eV.", "Relaxing moves the nearest atoms: 4 O by 0.14 Å outwards.", "The crystal's gap in r²SCAN+rVV10 is 1.78 eV, and the vacancy leaves 1.0 empty states about 0.1 eV above the valence band.", "Many real oxides, nitrides and halides trap a hole on one or two anions beside a cation's vacancy, and a functional without exact exchange tends to spread it. So such a vacancy's empty levels may lie much deeper in the gap, and nothing here shows that it is a shallow acceptor.", "A learned potential (PET-OMat) finds the crystal itself ready to distort, which may be its own error, so DFT started from the undistorted crystal. Other minima weren't looked for, and one may be lower."]}, "run_times": {"this_property": ["The learned potential PET-OMat, relaxations of a supercell with a vacancy (87 atoms, 1 defect position): 2.5 min on 16 vCPUs (Intel Xeon).", "r²SCAN+rVV10 relaxation in a fixed cell, 3 runs (4 k-points): from 20 s (88 atoms, 9 steps) to 29 s (87 atoms, spin-polarised, 7 steps) on 16 vCPUs (AMD EPYC), summing to 72 s.", "r²SCAN+rVV10 single point, 4 runs (87 atoms, spin-polarised): from 17 s to 37 s (both of those: 4 k-points) on 16 vCPUs (AMD EPYC), summing to 1.8 min.", "r²SCAN+rVV10 single point, 2 runs (22 atoms): 8 s (16 k-points) and 22 s (64 k-points) on 4 vCPUs (Intel Xeon).", "Together these used 89 vCPU-minutes.", "Its runs, timed or not, include those on the perfect crystal, but not any shared ones behind its element's energy."]}}